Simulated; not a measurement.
{"formula": "Ba(N3)Cl", "space_group": "P2_1/m", "property": "Seebeck coefficient against doping and temperature", "of": {"carriers": "electrons"}, "method": {"name": "Boltzmann equation at a constant relaxation time, on r²SCAN's bands with spin–orbit coupling", "program": "The DFT code and BoltzTraP2 26.3.1", "known_error": "In our only tests with gaps over 1 eV in r²SCAN, on three oxides and TiCoSb, whose gaps reach 2.2 eV, it fell short of all 14 measured coefficients, typically by a third."}, "notes": ["BoltzTraP2 interpolated the bands from 161 k-points that symmetry leaves distinct, and misses further points near the edges by about 1 meV.", "Each mass is that of one parabolic band with as many electrons and the same conductivity or Seebeck coefficient.", "The values without an axis are for grains of all orientations side by side. In so low a symmetry the axes are the conductivity's principal ones, which are found anew at each doping and temperature.", "While one sign of carrier conducts, the coefficient depends on how the relaxation time changes with energy, and not on its length. The second set of values has scattering in proportion to the density of states, which in doped crystals missed measurements by more, nearly always falling short, and sometimes had the wrong sign.", "The highest power factor is sought among the dopings of 10¹⁷ to 10²¹ per cm³ that give the coefficient the carriers' own sign, and leave the Fermi level within 0.5 eV of the gap.", "Doping only moves the Fermi level in the static crystal's bands, which is crude at 10²¹ per cm³. Phonon drag and polarons are left out, and whether the crystal can be so doped or so heated isn't calculated.", "The remaining notes are on the crystal's structure and ground state.", "r²SCAN makes azides too stable beside N₂. So an azide can seem stable though the real one would release energy by giving off N₂.", "The gap in r²SCAN is typically 20 to 30% too narrow, by our tests."], "values": {"net_doping_per_cm3": [1e+18, 1e+19, 1e+20, 1e+21], "seebeck_coefficient_microvolt_per_K": {"300 K": [-509, -313, -136, -30], "600 K": [-599, -402, -211, -59], "900 K": [-651, -453, -258, -91]}, "seebeck_coefficient_with_scattering_by_density_of_states_microvolt_per_K": {"300 K": [-456, -262, -96, -22], "600 K": [-547, -350, -163, -30], "900 K": [-598, -400, -208, -43]}, "seebeck_coefficient_by_axis_microvolt_per_K": {"best conducting": {"300 K": [-509, -313, -138, -33], "600 K": [-604, -407, -217, -61], "900 K": [-656, -458, -263, -89]}, "second": {"300 K": [-510, -314, -137, -33], "600 K": [-603, -406, -216, -66], "900 K": [-659, -461, -267, -107]}, "third": {"300 K": [-504, -308, -126, 15], "600 K": [-573, -375, -179, 1], "900 K": [-608, -410, -212, -31]}}, "conductivity_over_relaxation_time_1e18_per_ohm_m_s": {"300 K": [0.027, 0.27, 2.6, 21], "600 K": [0.025, 0.25, 2.5, 20], "900 K": [0.023, 0.23, 2.2, 17]}, "conductivity_over_relaxation_time_by_axis_1e18_per_ohm_m_s": {"best conducting": {"300 K": [0.043, 0.42, 4.2, 37], "600 K": [0.041, 0.41, 4.0, 35], "900 K": [0.038, 0.38, 3.7, 30]}, "second": {"300 K": [0.025, 0.25, 2.5, 21], "600 K": [0.024, 0.24, 2.4, 20], "900 K": [0.022, 0.22, 2.2, 18]}, "third": {"300 K": [0.013, 0.13, 1.3, 4.0], "600 K": [0.011, 0.11, 1.0, 3.8], "900 K": [0.0085, 0.085, 0.78, 3.5]}}, "fermi_level_above_the_conduction_band_bottom_eV": {"300 K": [-0.09, -0.03, 0.06, 0.29], "600 K": [-0.23, -0.11, 0.02, 0.27], "900 K": [-0.4, -0.22, -0.03, 0.24]}, "conductivity_mass_in_electron_masses": {"300 K": [1.0, 1.0, 1.1, 1.3], "600 K": [1.1, 1.1, 1.1, 1.4], "900 K": [1.2, 1.2, 1.3, 1.6]}, "seebeck_mass_in_electron_masses": {"300 K": [1.1, 1.1, 1.1, 0.99], "600 K": [1.1, 1.1, 1.1, 1.0], "900 K": [1.1, 1.1, 1.1, 1.1]}, "highest_power_factor_over_relaxation_time_1e10_W_per_m_K2_s": {"300 K": 4.8, "600 K": 12, "900 K": 19}, "doping_at_that_power_factor_per_cm3": {"300 K": 1e+20, "600 K": 2e+20, "900 K": 3e+20}, "seebeck_coefficient_at_that_power_factor_microvolt_per_K": {"300 K": -131, "600 K": -148, "900 K": -162}, "gap_of_these_bands_eV": 4.52}, "structure": {"cell": {"a": 5.6, "b": 4.519, "c": 7.838, "beta": 101.45}, "sites": [["Ba", "2e", 0.1842, 0.25, 0.2625], ["N", "2e", 0.1388, 0.25, 0.8788], ["N", "2e", 0.3457, 0.25, 0.8669], ["N", "2e", 0.5507, 0.25, 0.8572], ["Cl", "2e", 0.7373, 0.25, 0.4467]], "relaxed_in": "r²SCAN", "starting_structure": "a calculated one from the Materials Project"}, "ground_state": {"method": "r²SCAN", "program": "dft", "energy_above_hull_meV_per_atom": 20, "magnetic_order": "none"}, "notes_on_the_results": {"notes": ["The bands have a gap of 4.52 eV, against a gap of 4.53 eV without spin–orbit coupling.", "Within 0.3 eV of their bottom, the conduction bands have minima at the zone-boundary point k = (0, 0, 0.5) (one valley). Here k is in the reciprocal axes of the conventional cell. Valleys with a barrier of under 15 meV between them count as one."]}, "run_times": {"this_property": ["r²SCAN+SOC single point with band energies, 2 runs (10 atoms, 48 k-points): 14 s (bands at 138 k-points) and 15 s (bands at 63 k-points) on 16 vCPUs.", "BoltzTraP2, band interpolation and Boltzmann transport (10 atoms, 10 bands, 161 irreducible k-points): 5 s on 4 vCPUs (AMD EPYC).", "BoltzTraP2, band interpolation and search for valleys (10 atoms, 10 bands, 161 irreducible k-points): 3 s on 4 vCPUs (AMD EPYC).", "Together these used 8.3 vCPU-minutes."]}}